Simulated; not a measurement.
{"formula": "Ti4Pd2Zn", "space_group": "R-3m", "property": "magnetic ordering temperature, exchange couplings and magnons", "method": {"name": "r²SCAN linear response, with a classical Monte Carlo", "program": "The DFT code and UppASD 6.0.2"}, "notes": ["The spins are turned slightly, with all the electrons free to relax, and the energy is mapped on E = −Σ J e·e over pairs of unit vectors, so a positive J favours parallel spins.", "The model leaves out anisotropy, which can hold a collinear order against a small gain.", "The Curie–Weiss temperature is much rougher than an ordering temperature, and can have the wrong sign where couplings compete.", "A coupling's neighbours are the number of such pairs that an atom of its first site has, on average.", "An element's sites are numbered as they come in the structure.", "The remaining notes are on the crystal's structure and ground state.", "r²SCAN can give a metal moments that are too large, or that the real one lacks, and can choose the wrong order."], "caution": "Some of these results are doubtful; see the notes after them.", "structure": {"cell": {"a": 4.407, "c": 19.407}, "sites": [["Ti", "6c", 0, 0, 0.1438], ["Ti", "6c", 0, 0, 0.4256], ["Pd", "6c", 0, 0, 0.2836], ["Zn", "3a", 0, 0, 0]], "relaxed_in": "r²SCAN", "starting_structure": "a calculated one from the Alexandria database"}, "values": {"neel_temperature_K": null, "mean_field_temperature_K": null, "curie_weiss_temperature_K": 310, "model_keeps_the_order": false, "magnon_bandwidth_meV": null, "mean_spins_with_what_they_induce_μB": {"Ti1": 1.25}, "chief_couplings": [{"pair": "Ti1–Ti1", "distance_Å": 2.7, "neighbours": 3, "spins": "parallel", "J_meV": 18.2}, {"pair": "Ti1–Ti1", "distance_Å": 4.41, "neighbours": 6, "spins": "parallel", "J_meV": 11.0}, {"pair": "Ti1–Ti1", "distance_Å": 5.17, "neighbours": 3, "spins": "parallel", "J_meV": -11.2}, {"pair": "Ti1–Ti1", "distance_Å": 7.11, "neighbours": 6, "spins": "opposed", "J_meV": -2.0}, {"pair": "Ti1–Ti1", "distance_Å": 7.63, "neighbours": 6, "spins": "parallel", "J_meV": 2.2}, {"pair": "Ti1–Ti1", "distance_Å": 9.46, "neighbours": 3, "spins": "opposed", "J_meV": -4.8}, {"pair": "Ti1–Ti1", "distance_Å": 9.46, "neighbours": 3, "spins": "opposed", "J_meV": -0.9}]}, "ground_state": {"method": "r²SCAN", "program": "dft", "energy_above_hull_meV_per_atom": 54, "magnetic_order": "antiferromagnetic"}, "notes_on_the_results": {"notes": ["In this calculation it is a metal. The moment on Ti2 (0.29 μB) counts as induced, and not as a spin. Induced moments are by Hirshfeld's partitioning.", "All of one atom's couplings add up to: Ti1 +94.1 meV. In such a sum each counts as positive where it favours this order. The model fades them out between 12 and 24 Å, and each sum is of the faded ones, though the chief couplings are given whole. Couplings that aren't listed change these sums markedly. In the model, parallel spins lie 7.0 meV per spin above this order, with the structure held.", "Cooled in UppASD, the model ends in another collinear order, 30 meV per spin below this order. That gain is 38.7% of the cooled state's energy. In that state the Ti1–Ti1 pairs at 2.70 Å that are parallel in this order have a mean cosine of −1.00, and the Ti1–Ti1 pairs at 5.17 Å that are parallel in this order have a mean cosine of −1.00.", "In a classical Monte Carlo (UppASD) the cooled state orders at 521 K, against 593 K in mean field. Since that state isn't the collinear order that was calculated, neither of its temperatures is given as a value. Couplings from small turns may not hold so far from the calculated order, so they suggest only that turning some spins would lower it.", "The response is on a k-mesh of 432 points, with a smearing of 0.1 eV.", "A metal's distant couplings converge slowly. In our test on 142 metals of up to 16 atoms, by the force theorem, a k-mesh 1.5 times as fine, with the couplings faded out by 36 Å, changed the mean-field temperature by a median 1%. It changed those stiffnesses and magnon speeds that we would give as values by a median 3%, and one in ten by over 14%, and it reversed the order's stability against small turns in 9 of the metals."]}, "run_times": {"this_property": ["r²SCAN single point (14 atoms, 100 k-points, spin-polarised, light settings): 18 s on 4 vCPUs (Intel Xeon).", "r²SCAN single point with exchange couplings (14 atoms, 432 k-points, spin-polarised): 20 min on 16 vCPUs (Intel Xeon).", "UppASD, classical Heisenberg Monte Carlo temperature scan with the model's ground state (4 spins and 2,144 couplings per cell, supercells of some thousands of spins): 14 min on 2 vCPUs (AMD EPYC).", "Together these used 5.9 vCPU-hours."]}}